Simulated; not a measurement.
{"material": "amorphous SiO₂/largely crystalline HfO₂ with an oxide layer of 75% Ti and 25% Eu", "family": "dipole layers between amorphous silica and largely crystalline hafnia", "design": {"dopant": "Eu", "codopant": "Ti", "share": 75}, "added_cations_1e14_per_cm2": {"Eu": 1.81, "Ti": 5.44}, "method": "Learned potentials made this structure. NEP89 quenched the two films, and PET-MAD relaxed them, and then, with every mass set to 25 u, melted the middle of the stack at 5000 K, held it at 3200 K for 4.5 ps, cooled it to 1400 K in 9 ps and then to 100 K, and relaxed it. r²SCAN in VASP at 420 eV (PAW, Γ point, dipole correction) then relaxed it for up to 12 steps, towards 0.12 eV/Å. Atoms tagged 0 stayed where the potentials put them, and those tagged 2 moved as one body. A threshold shift is the vacuum step of a blank, which is the same stack with a layer of HfO₂, less this stack's. The learned potential is poor for open 4f shells, so it melted Y in place of Eu, and only the DFT relaxation tells the two apart. There Eu is trivalent, with its 4f electrons held in the core, so their levels are left out of the gap. Our DFT code has no PAW file of Eu, Gd or Yb with 4f in the core, so VASP calculated these cells. The undoped ones are our DFT code's.", "check_against_measurements": "This method missed its check: for six elements, differences between mean shifts were 0.32 V off, where 0.25 was allowed and predicting no change gives 0.44. That supports a large change's direction, and not its size. The other quantities are unchecked. No measured shift was compared for Eu. Measured with Ti alone, in other stacks: about +0.25 V for 1 nm of its oxide (Maeng et al., Applied Physics Letters 96, 082905, 2010).", "limits": "There is no silicon channel, gate metal or fixed charge, and the layer was put at the interface by hand. The potentials have no explicit long-range electrostatics. PET-MAD's energies favour large dipoles more than r²SCAN's do, so it probably exaggerates differences between layers. The slab's free faces can set its gap. The melt's height is fixed by an assumed volume for each oxide, which the added thickness mostly repeats.", "note": "This is one small glass. Its step scatters from glass to glass by 0.6 to 1.2 V, depending on the layer, so only the mean of many is a prediction. A state's shares are of its weight inside VASP's PAW spheres, and another division would give other shares.", "zero_of_the_shifts": "The blank only adds HfO₂ to HfO₂, which should shift nothing, yet its vacuum step lies 0.26 ± 0.05 V from that of the stack with no layer, for an unknown cause. So the zero of these shifts is unsure by about that much, and those from the blank were mostly more negative than the measured ones. This layer's mean shift is negative from the blank and positive from the stack with no layer, so the calculation doesn't show which way it moves a threshold.", "threshold_shift_of_all_cells_V": {"mean": -0.197, "standard_error": 0.057, "cells": 125, "mean_from_the_stack_with_no_layer": 0.061}, "r2SCAN": {"vacuum_step_hafnia_less_silica_eV": -0.919, "slab_gap_eV": 3.331, "highest_filled_state_shares": {"O": 0.92, "Si": 0.0, "Hf": 0.05, "Ti": 0.02, "Eu": 0.02}, "lowest_empty_state_shares": {"O": 0.1, "Si": 0.0, "Hf": 0.05, "Ti": 0.85, "Eu": 0.0}, "threshold_shift_V": -1.005, "largest_force_left_eV_per_angstrom": 0.113, "dopants": {"Eu": {"effective_coordination_number": 6.56, "oxygen_bond_angstrom": 2.378, "share_of_its_oxygens_on_Si": 0.07, "share_of_its_oxygens_on_Hf": 0.79}, "Ti": {"effective_coordination_number": 4.65, "oxygen_bond_angstrom": 1.888, "share_of_its_oxygens_on_Si": 0.0, "share_of_its_oxygens_on_Hf": 0.78}}, "Si_O_Si_bridges": 47, "oxygens_on_one_Si": 2, "O_O_bonds": 0}, "structure_from_the_learned_potentials": {"cell_angstrom": [10.5, 10.5, 29.0], "elements": "O O O O O Si O Si O O O O Si O Si O Si O Si O O O O Si O Si Si Si O Si O O O Si O Si Si O Si Si O O Si O O Si O Si O O O O O O O Si Si O O O O Si O O O O O O Si O O Si O O O O Hf O Hf Hf Hf Hf O O O O O O O Hf O O O O O O Hf O Hf Hf O O O O O O Hf O O O O Hf O Hf O O O Hf O Hf O O O O Hf O O O O O Hf Hf Hf O O Hf Hf O O Hf O Hf Hf Hf O O Ti O O O O O Ti Ti O Ti Eu Eu Ti O O O O O Ti O O", "tags": "11101000101010011001111111101001000111111101001000110011101000000100001011211122222121222121112122121111212211212121222222112212221211111211211211111111111111111111111", "positions_angstrom": [[3.91, 2.042, 10.051], [2.677, 7.738, 9.916], [5.92, 5.906, 11.585], [7.817, 4.798, 7.988], [0.126, 6.858, 11.538], [1.522, 1.25, 6.237], [5.402, 3.393, 7.731], [4.64, 0.647, 6.368], [6.163, 10.221, 12.992], [2.52, 8.545, 5.417], [4.225, 4.779, 9.751], [1.077, 5.396, 6.718], [4.329, 0.629, 9.375], [9.558, 6.74, 7.949], [8.636, 4.002, 6.832], [9.534, 0.968, 9.405], [3.122, 7.714, 11.484], [3.071, 0.876, 6.123], [10.462, 2.067, 8.591], [4.389, 8.671, 11.827], [9.485, 2.791, 16.207], [7.67, 6.744, 9.871], [4.178, 0.982, 12.438], [9.857, 5.443, 11.488], [10.399, 1.501, 11.831], [0.401, 8.374, 12.062], [5.014, 10.143, 11.871], [1.106, 8.886, 6.134], [9.593, 5.039, 9.938], [4.436, 5.568, 5.736], [0.708, 10.421, 5.674], [0.706, 2.9, 9.785], [4.964, 9.688, 5.735], [10.241, 6.297, 6.53], [1.336, 2.779, 5.632], [7.694, 9.549, 12.861], [4.553, 5.128, 11.297], [8.345, 10.5, 11.717], [3.706, 2.367, 11.638], [9.704, 0.342, 10.924], [3.423, 6.162, 11.853], [1.983, 8.378, 12.381], [2.011, 4.146, 6.264], [0.083, 9.468, 10.876], [1.316, 8.785, 7.761], [4.153, 4.334, 8.216], [2.192, 2.672, 11.976], [5.995, 3.208, 6.207], [0.04, 7.7, 5.752], [4.352, 5.691, 7.357], [5.419, 7.28, 16.869], [4.914, 4.688, 15.534], [7.597, 3.036, 6.101], [9.241, 5.176, 5.862], [2.989, 10.225, 9.326], [0.705, 2.83, 11.402], [7.341, 6.65, 11.482], [9.753, 3.099, 7.573], [8.422, 5.672, 12.211], [5.626, 4.54, 5.342], [3.855, 8.33, 7.656], [4.02, 8.399, 6.026], [4.667, 7.1, 5.29], [5.421, 1.825, 5.603], [1.115, 1.322, 7.782], [5.448, 10.494, 10.365], [2.792, 3.655, 7.617], [5.012, 0.698, 7.953], [2.661, 8.774, 8.678], [3.067, 4.83, 5.222], [4.564, 3.68, 12.049], [8.626, 5.834, 8.918], [5.706, 0.196, 20.139], [9.304, 2.963, 19.761], [2.206, 1.988, 23.777], [1.831, 4.254, 15.741], [3.928, 9.49, 19.643], [3.984, 5.776, 18.325], [7.456, 8.386, 23.35], [2.204, 5.8, 22.254], [0.455, 8.387, 23.352], [0.456, 3.136, 23.352], [7.456, 6.913, 21.962], [9.113, 0.23, 19.828], [0.455, 9.638, 21.767], [9.17, 7.918, 16.262], [0.456, 1.664, 21.962], [5.707, 7.241, 23.776], [0.456, 4.387, 21.769], [5.29, 1.305, 14.626], [9.203, 9.68, 23.723], [9.17, 5.487, 19.886], [5.734, 5.454, 20.168], [0.8, 0.46, 18.293], [9.204, 1.988, 23.776], [9.235, 5.283, 16.586], [3.956, 8.386, 23.353], [7.454, 1.663, 21.962], [10.1, 9.379, 15.358], [5.705, 5.799, 22.254], [3.828, 0.595, 18.287], [2.216, 2.941, 20.055], [5.526, 8.14, 19.661], [0.711, 5.469, 18.106], [2.205, 7.239, 23.778], [9.286, 8.232, 19.758], [5.704, 0.55, 22.251], [9.205, 7.239, 23.777], [5.598, 2.948, 19.652], [2.231, 8.252, 20.063], [3.953, 4.386, 21.771], [0.433, 9.428, 19.634], [7.455, 9.637, 21.766], [2.246, 6.895, 18.597], [3.953, 9.636, 21.769], [4.87, 9.972, 15.538], [2.203, 9.681, 23.726], [2.205, 0.551, 22.252], [0.456, 6.914, 21.963], [9.205, 0.551, 22.251], [5.705, 1.99, 23.777], [5.705, 4.431, 23.728], [3.316, 8.531, 17.804], [0.679, 2.894, 18.023], [7.455, 3.135, 23.352], [3.956, 1.664, 21.963], [7.491, 7.59, 18.249], [3.955, 6.912, 21.966], [7.453, 4.386, 21.769], [2.202, 4.43, 23.729], [7.486, 3.985, 19.616], [9.206, 5.8, 22.253], [7.449, 9.232, 19.625], [5.496, 2.141, 16.485], [6.811, 2.43, 14.317], [5.771, 1.372, 18.319], [3.939, 4.197, 19.639], [9.205, 4.429, 23.725], [0.605, 8.025, 18.06], [9.498, 1.538, 17.995], [5.706, 9.681, 23.725], [0.43, 4.158, 19.713], [9.425, 6.833, 18.036], [3.955, 3.135, 23.353], [8.097, 9.683, 14.412], [6.296, 7.215, 14.507], [2.243, 1.624, 18.733], [6.917, 5.04, 17.986], [7.443, 8.119, 12.125], [6.868, 10.192, 17.923], [1.608, 9.638, 15.62], [7.573, 2.437, 18.072], [5.851, 6.555, 18.548], [3.267, 9.066, 16.0], [2.198, 5.516, 20.162], [4.917, 6.539, 15.272], [7.008, 8.7, 16.147], [7.337, 3.601, 16.044], [0.178, 4.136, 16.566], [3.546, 2.272, 14.76], [2.266, 0.308, 20.19], [9.272, 0.148, 16.613], [3.343, 7.504, 15.105], [3.383, 3.102, 17.865], [3.523, 3.539, 16.008], [0.143, 4.182, 12.106], [10.147, 8.784, 13.39]]}, "structure_after_r2SCAN": {"cell_angstrom": [10.5, 10.5, 29.0], "elements": "O O O O O Si O Si O O O O Si O Si O Si O Si O O O O Si O Si Si Si O Si O O O Si O Si Si O Si Si O O Si O O Si O Si O O O O O O O Si Si O O O O Si O O O O O O Si O O Si O O O O Hf O Hf Hf Hf Hf O O O O O O O Hf O O O O O O Hf O Hf Hf O O O O O O Hf O O O O Hf O Hf O O O Hf O Hf O O O O Hf O O O O O Hf Hf Hf O O Hf Hf O O Hf O Hf Hf Hf O O Ti O O O O O Ti Ti O Ti Eu Eu Ti O O O O O Ti O O", "tags": "11101000101010011001111111101001000111111101001000110011101000000100001011211122222121222121112122121111212211212121222222112212221211111211211211111111111111111111111", "positions_angstrom": [[3.926, 2.018, 10.069], [2.626, 7.707, 9.889], [5.869, 5.844, 11.522], [7.817, 4.798, 7.988], [0.074, 6.821, 11.53], [1.522, 1.25, 6.237], [5.402, 3.393, 7.731], [4.64, 0.647, 6.368], [6.071, 10.084, 13.004], [2.52, 8.545, 5.417], [4.17, 4.739, 9.754], [1.077, 5.396, 6.718], [4.343, 0.615, 9.38], [9.558, 6.74, 7.949], [8.636, 4.002, 6.832], [9.511, 0.962, 9.396], [3.046, 7.663, 11.462], [3.071, 0.876, 6.123], [10.462, 2.067, 8.591], [4.322, 8.612, 11.768], [9.227, 2.4, 16.236], [7.648, 6.724, 9.855], [4.125, 0.896, 12.414], [9.823, 5.401, 11.48], [10.312, 1.476, 11.824], [0.331, 8.334, 12.07], [4.97, 10.064, 11.842], [1.106, 8.886, 6.134], [9.58, 5.012, 9.924], [4.436, 5.568, 5.736], [0.708, 10.421, 5.674], [0.693, 2.882, 9.797], [4.964, 9.688, 5.735], [10.241, 6.297, 6.53], [1.336, 2.779, 5.632], [7.619, 9.465, 12.852], [4.489, 5.083, 11.298], [8.272, 10.452, 11.732], [3.668, 2.311, 11.654], [9.627, 0.312, 10.917], [3.354, 6.115, 11.845], [1.919, 8.351, 12.358], [2.011, 4.146, 6.264], [0.001, 9.434, 10.889], [1.316, 8.785, 7.761], [4.153, 4.334, 8.216], [2.144, 2.572, 11.974], [5.995, 3.208, 6.207], [0.04, 7.7, 5.752], [4.352, 5.691, 7.357], [5.125, 6.947, 16.809], [4.644, 4.402, 15.522], [7.597, 3.036, 6.101], [9.241, 5.176, 5.862], [2.998, 10.214, 9.334], [0.662, 2.783, 11.414], [7.285, 6.589, 11.454], [9.753, 3.099, 7.573], [8.369, 5.607, 12.171], [5.626, 4.54, 5.342], [3.855, 8.33, 7.656], [4.02, 8.399, 6.026], [4.667, 7.1, 5.29], [5.421, 1.825, 5.603], [1.115, 1.322, 7.782], [5.454, 10.445, 10.359], [2.792, 3.655, 7.617], [5.012, 0.698, 7.953], [2.661, 8.774, 8.678], [3.067, 4.83, 5.222], [4.486, 3.648, 12.072], [8.626, 5.834, 8.918], [5.372, -0.164, 20.12], [8.995, 2.608, 19.734], [1.877, 1.583, 23.747], [1.592, 3.941, 15.798], [3.607, 9.13, 19.625], [3.674, 5.448, 18.317], [7.126, 7.981, 23.32], [1.875, 5.395, 22.225], [0.126, 7.982, 23.323], [0.127, 2.731, 23.322], [7.127, 6.508, 21.932], [8.786, -0.139, 19.85], [0.126, 9.233, 21.738], [8.932, 7.543, 16.195], [0.127, 1.26, 21.933], [5.377, 6.836, 23.746], [0.127, 3.982, 21.74], [5.01, 1.032, 14.64], [8.874, 9.275, 23.694], [8.854, 5.116, 19.891], [5.407, 5.096, 20.144], [0.469, 0.14, 18.333], [8.875, 1.583, 23.746], [8.942, 4.92, 16.554], [3.627, 7.981, 23.324], [7.125, 1.258, 21.932], [9.862, 9.077, 15.414], [5.376, 5.394, 22.224], [3.518, 0.242, 18.278], [1.905, 2.581, 20.078], [5.223, 7.792, 19.624], [0.377, 5.148, 18.1], [1.876, 6.834, 23.749], [8.974, 7.878, 19.693], [5.375, 0.145, 22.222], [8.876, 6.834, 23.748], [5.285, 2.605, 19.645], [1.914, 7.882, 20.042], [3.624, 3.981, 21.741], [0.117, 9.066, 19.616], [7.126, 9.232, 21.736], [1.93, 6.547, 18.583], [3.624, 9.231, 21.739], [4.596, 9.689, 15.507], [1.874, 9.276, 23.697], [1.875, 0.146, 22.223], [0.126, 6.509, 21.933], [8.876, 0.146, 22.221], [5.376, 1.585, 23.747], [5.375, 4.027, 23.699], [3.024, 8.175, 17.803], [0.386, 2.568, 18.041], [7.126, 2.73, 23.323], [3.626, 1.259, 21.934], [7.194, 7.266, 18.197], [3.626, 6.507, 21.936], [7.124, 3.982, 21.739], [1.873, 4.026, 23.699], [7.174, 3.624, 19.614], [8.876, 5.395, 22.224], [7.136, 8.882, 19.6], [5.142, 1.85, 16.497], [6.535, 2.116, 14.316], [5.445, 1.042, 18.329], [3.628, 3.858, 19.631], [8.876, 4.024, 23.696], [0.307, 7.695, 18.031], [9.19, 1.206, 18.02], [5.376, 9.276, 23.696], [0.104, 3.822, 19.7], [9.121, 6.509, 17.984], [3.626, 2.73, 23.324], [7.977, 9.489, 14.417], [5.968, 6.969, 14.396], [1.938, 1.288, 18.752], [6.637, 4.715, 18.004], [7.375, 8.052, 12.095], [6.534, 9.874, 17.931], [1.353, 9.405, 15.68], [7.254, 2.079, 18.08], [5.535, 6.221, 18.52], [3.004, 8.775, 16.012], [1.876, 5.144, 20.126], [4.61, 6.252, 15.201], [6.745, 8.423, 16.11], [7.073, 3.319, 16.06], [-0.091, 3.788, 16.567], [3.297, 2.031, 14.69], [1.958, -0.084, 20.17], [8.96, -0.272, 16.721], [3.03, 7.232, 15.07], [3.095, 2.774, 17.899], [3.299, 3.217, 16.03], [0.107, 4.143, 12.105], [10.058, 8.685, 13.404]]}, "run_times": ["melt and quench of 2 cells with the learned potential PET-MAD, 64 runs (167 atoms): 2,162 to 5,588 s each on 4 vCPUs (AMD EPYC, Intel Xeon).", "r²SCAN relaxation in VASP, 128 runs (167 atoms): 905 to 18,581 s each on 16 vCPUs (AMD EPYC, Intel Xeon).", "HSE06 single point in VASP, 4 runs (167 atoms): 1,545 to 2,309 s each on 16 vCPUs (AMD EPYC)."]}